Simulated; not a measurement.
{"material": "amorphous SiO₂/largely crystalline HfO₂ with an oxide layer of 75% Ba and 25% Mg", "family": "dipole layers between amorphous silica and largely crystalline hafnia", "design": {"dopant": "Ba", "codopant": "Mg", "share": 25}, "added_cations_1e14_per_cm2": {"Ba": 5.44, "Mg": 1.81}, "method": "Learned potentials made this structure. NEP89 quenched the two films, and PET-MAD relaxed them, and then, with every mass set to 25 u, melted the middle of the stack at 5000 K, held it at 3200 K for 4.5 ps, cooled it to 1400 K in 9 ps and then to 100 K, and relaxed it. r²SCAN at 500 eV (PAW, Γ point, dipole correction) then relaxed it for up to 12 steps, towards 0.12 eV/Å. Atoms tagged 0 stayed where the potentials put them, and those tagged 2 moved as one body. The undoped stacks' and crystalline oxides' values were calculated beforehand in the DFT code, with the same PAW files. A threshold shift is the vacuum step of a blank, which is the same stack with a layer of HfO₂, less this stack's.", "check_against_measurements": "This method missed its check: for six elements, differences between mean shifts were 0.32 V off, where 0.25 was allowed and predicting no change gives 0.44. That supports a large change's direction, and not its size. The other quantities are unchecked. No measured shift was compared for Ba.", "limits": "There is no silicon channel, gate metal or fixed charge, and the layer was put at the interface by hand. The potentials have no explicit long-range electrostatics. PET-MAD's energies favour large dipoles more than r²SCAN's do, so it probably exaggerates differences between layers. The slab's free faces can set its gap. The melt's height is fixed by an assumed volume for each oxide, which the added thickness mostly repeats.", "note": "This is one small glass. Its step scatters from glass to glass by 0.6 to 1.2 V, depending on the layer, so only the mean of many is a prediction. A state's shares are as the DFT code divides it among the atoms, and another division would give other shares.", "zero_of_the_shifts": "The blank only adds HfO₂ to HfO₂, which should shift nothing, yet its vacuum step lies 0.26 ± 0.05 V from that of the stack with no layer, for an unknown cause. So the zero of these shifts is unsure by about that much, and those from the blank were mostly more negative than the measured ones.", "threshold_shift_of_all_cells_V": {"mean": -1.314, "standard_error": 0.082, "cells": 126, "mean_from_the_stack_with_no_layer": -1.048}, "r2SCAN": {"vacuum_step_hafnia_less_silica_eV": -0.032, "slab_gap_eV": 3.843, "highest_filled_state_shares": {"O": 0.95, "Si": 0.0, "Hf": 0.04, "Ba": 0.01, "Mg": 0.0}, "lowest_empty_state_shares": {"O": 0.69, "Si": 0.16, "Hf": 0.02, "Ba": 0.08, "Mg": 0.05}, "threshold_shift_V": -1.967, "largest_force_left_eV_per_angstrom": 0.085, "dopants": {"Ba": {"effective_coordination_number": 5.0, "oxygen_bond_angstrom": 2.682, "share_of_its_oxygens_on_Si": 0.29, "share_of_its_oxygens_on_Hf": 0.67}, "Mg": {"effective_coordination_number": 3.66, "oxygen_bond_angstrom": 1.95, "share_of_its_oxygens_on_Si": 0.25, "share_of_its_oxygens_on_Hf": 0.62}}, "Si_O_Si_bridges": 46, "oxygens_on_one_Si": 4, "O_O_bonds": 0}, "HSE06_on_that_structure": {"vacuum_step_hafnia_less_silica_eV": -0.098, "slab_gap_eV": 4.854}, "structure_from_the_learned_potentials": {"cell_angstrom": [10.5, 10.5, 29.0], "elements": "O O O O Si O O Si O O O Si O O Si O O Si O O O O O O O O O O Si O Si O Si O O Si O Si O O O O Si O Si O O Si O O Si Si Si O O Si O O O O O Si Si O Si Si O Si Si Si O O O O O O O O O O O Hf Hf O Hf Hf O O O O O O O O O O O O O Hf O Hf O Hf O O O Hf O O O O Hf O O O O O Hf O Hf O Hf Hf Hf Hf Hf Hf Hf Hf O O O Hf Hf O O Hf O O O Hf O Hf Ba O Ba O O O Ba Ba O Ba Ba Mg O O Mg O", "tags": "1011110101001111001100110100100110001000100101010101011100000001010010011121111122212121112221212222221212111222111122121121111121221222222211121111111111111111", "positions_angstrom": [[1.453, 2.082, 9.619], [8.316, 8.392, 5.303], [2.919, 4.11, 10.702], [0.818, 0.118, 12.378], [1.0, 1.723, 12.684], [0.076, 5.949, 12.334], [6.318, 6.711, 5.124], [2.773, 2.503, 10.492], [1.421, 1.264, 5.378], [6.225, 0.467, 10.345], [6.534, 1.057, 5.803], [5.37, 5.598, 5.816], [4.189, 9.426, 10.146], [4.631, 5.297, 9.424], [8.436, 8.634, 11.341], [10.379, 2.612, 11.928], [9.181, 1.003, 5.445], [1.27, 0.757, 8.675], [7.734, 9.823, 12.147], [7.922, 1.944, 11.545], [0.269, 9.429, 5.579], [5.67, 9.144, 5.611], [8.132, 7.153, 12.008], [3.092, 7.411, 8.922], [2.613, 5.385, 7.419], [4.912, 4.686, 12.313], [7.86, 4.992, 7.981], [8.038, 2.604, 7.161], [4.206, 5.184, 11.001], [3.978, 0.631, 5.579], [2.709, 4.539, 6.035], [9.314, 6.123, 9.965], [3.356, 8.046, 10.389], [3.137, 3.019, 6.332], [5.168, 0.045, 7.877], [8.206, 8.943, 8.203], [0.986, 10.024, 9.668], [0.126, 0.5, 5.962], [1.202, 4.577, 5.443], [2.591, 0.856, 7.748], [2.486, 2.007, 12.028], [9.595, 8.329, 7.625], [6.825, 8.054, 5.886], [3.9, 6.824, 11.315], [2.78, 1.459, 6.248], [4.006, 1.629, 9.873], [8.992, 4.563, 5.641], [9.192, 5.919, 11.579], [10.44, 6.802, 5.651], [5.911, 0.914, 13.084], [10.389, 5.257, 6.124], [0.869, 9.518, 11.194], [3.793, 6.082, 8.26], [10.055, 8.654, 11.5], [9.275, 3.553, 9.715], [6.873, 0.722, 11.832], [3.939, 5.173, 5.147], [8.042, 10.459, 7.638], [7.034, 8.044, 7.515], [0.086, 0.824, 7.574], [4.993, 6.322, 7.217], [9.786, 8.22, 6.009], [7.77, 4.099, 6.631], [8.084, 8.801, 9.788], [9.235, 4.966, 8.85], [4.876, 0.282, 9.486], [6.305, 4.276, 5.973], [5.329, 0.082, 6.254], [8.987, 3.109, 11.262], [7.97, 1.132, 6.526], [10.423, 5.112, 7.758], [2.139, 8.541, 11.392], [7.478, 2.233, 18.739], [10.002, 3.592, 20.048], [5.82, 7.112, 23.821], [9.945, 7.017, 20.278], [1.881, 7.058, 19.654], [7.083, 10.437, 19.831], [1.866, 10.344, 19.293], [9.338, 8.849, 18.538], [8.582, 1.86, 22.059], [1.862, 8.857, 23.448], [4.448, 0.109, 22.348], [2.092, 1.919, 17.882], [9.696, 3.611, 22.348], [5.752, 5.466, 19.782], [5.86, 5.355, 21.865], [9.954, 1.847, 18.041], [5.702, 8.086, 15.18], [4.966, 9.388, 17.997], [8.262, 7.107, 23.874], [3.01, 0.108, 23.872], [3.333, 5.359, 22.06], [4.655, 5.119, 18.165], [0.569, 7.11, 23.82], [5.053, 3.578, 20.276], [5.82, 3.608, 23.823], [0.612, 8.857, 21.863], [3.01, 3.608, 23.876], [1.862, 5.358, 23.448], [8.261, 0.108, 23.872], [7.114, 8.857, 23.449], [9.621, 6.948, 15.273], [1.862, 1.856, 23.448], [1.836, 6.636, 14.98], [0.61, 5.359, 21.861], [6.812, 7.715, 17.984], [0.697, 8.686, 19.564], [4.624, 7.161, 20.163], [3.333, 1.86, 22.059], [8.584, 8.858, 22.059], [8.582, 5.359, 22.058], [8.43, 6.963, 18.9], [7.173, 7.178, 20.378], [1.86, 5.137, 17.486], [1.101, 8.238, 17.442], [8.261, 3.61, 23.875], [5.86, 1.85, 21.866], [0.598, 6.576, 16.587], [0.61, 1.849, 21.864], [3.303, 3.665, 17.759], [7.52, 5.036, 18.937], [7.113, 1.856, 23.45], [5.887, 8.737, 19.745], [3.473, 0.281, 18.105], [0.94, 5.317, 19.698], [0.838, 1.915, 19.619], [8.764, 3.677, 18.095], [4.447, 3.61, 22.352], [5.84, 1.733, 19.797], [3.01, 7.108, 23.873], [5.861, 8.856, 21.865], [2.084, 3.655, 19.744], [9.698, 0.109, 22.346], [7.113, 5.358, 23.45], [3.333, 8.858, 22.058], [0.57, 3.61, 23.817], [4.448, 7.11, 22.349], [5.82, 0.109, 23.821], [0.569, 0.109, 23.82], [9.995, 0.267, 20.191], [8.574, 0.308, 18.588], [8.077, 3.852, 16.297], [9.698, 7.109, 22.346], [0.66, 0.428, 16.094], [1.097, 2.038, 14.22], [7.24, 6.091, 14.656], [4.718, 1.912, 18.101], [3.93, 3.533, 15.916], [9.916, 5.584, 18.085], [4.233, 9.556, 13.88], [6.263, 2.141, 15.797], [3.131, 10.262, 16.226], [2.776, 4.275, 13.891], [3.767, 7.26, 17.115], [6.488, 9.06, 16.653], [7.722, 0.057, 16.792], [4.558, 0.134, 20.199], [0.371, 7.034, 13.79], [8.443, 4.505, 11.956]]}, "structure_after_r2SCAN": {"cell_angstrom": [10.5, 10.5, 29.0], "elements": "O O O O Si O O Si O O O Si O O Si O O Si O O O O O O O O O O Si O Si O Si O O Si O Si O O O O Si O Si O O Si O O Si Si Si O O Si O O O O O Si Si O Si Si O Si Si Si O O O O O O O O O O O Hf Hf O Hf Hf O O O O O O O O O O O O O Hf O Hf O Hf O O O Hf O O O O Hf O O O O O Hf O Hf O Hf Hf Hf Hf Hf Hf Hf Hf O O O Hf Hf O O Hf O O O Hf O Hf Ba O Ba O O O Ba Ba O Ba Ba Mg O O Mg O", "tags": "1011110101001111001100110100100110001000100101010101011100000001010010011121111122212121112221212222221212111222111122121121111121221222222211121111111111111111", "positions_angstrom": [[1.482, 2.093, 9.582], [8.316, 8.392, 5.303], [2.907, 4.144, 10.599], [0.896, 0.179, 12.384], [1.069, 1.819, 12.622], [0.073, 5.954, 12.328], [6.318, 6.711, 5.124], [2.811, 2.533, 10.433], [1.421, 1.264, 5.378], [6.254, 0.413, 10.288], [6.534, 1.057, 5.803], [5.37, 5.598, 5.816], [4.144, 9.455, 10.137], [4.667, 5.309, 9.391], [8.444, 8.644, 11.36], [10.434, 2.616, 11.805], [9.181, 1.003, 5.445], [1.27, 0.757, 8.675], [7.731, 9.837, 12.139], [8.002, 1.892, 11.411], [0.269, 9.429, 5.579], [5.67, 9.144, 5.611], [8.146, 7.157, 11.983], [3.093, 7.419, 8.901], [2.613, 5.385, 7.419], [4.914, 4.645, 12.238], [7.86, 4.992, 7.981], [8.038, 2.604, 7.161], [4.215, 5.178, 10.954], [3.978, 0.631, 5.579], [2.709, 4.539, 6.035], [9.306, 6.116, 9.963], [3.343, 8.048, 10.376], [3.137, 3.019, 6.332], [5.168, 0.045, 7.877], [8.206, 8.943, 8.203], [0.925, 10.05, 9.676], [0.126, 0.5, 5.962], [1.202, 4.577, 5.443], [2.591, 0.856, 7.748], [2.556, 2.026, 11.956], [9.595, 8.329, 7.625], [6.825, 8.054, 5.886], [3.874, 6.811, 11.278], [2.78, 1.459, 6.248], [4.054, 1.663, 9.822], [8.992, 4.563, 5.641], [9.186, 5.891, 11.582], [10.44, 6.802, 5.651], [5.93, 1.069, 12.954], [10.389, 5.257, 6.124], [0.879, 9.578, 11.21], [3.793, 6.082, 8.26], [10.077, 8.707, 11.614], [9.298, 3.537, 9.645], [6.905, 0.741, 11.761], [3.939, 5.173, 5.147], [8.042, 10.459, 7.638], [7.034, 8.044, 7.515], [0.086, 0.824, 7.574], [4.993, 6.322, 7.217], [9.786, 8.22, 6.009], [7.77, 4.099, 6.631], [8.165, 8.815, 9.791], [9.235, 4.966, 8.85], [4.88, 0.288, 9.474], [6.305, 4.276, 5.973], [5.329, 0.082, 6.254], [9.025, 3.097, 11.188], [7.97, 1.132, 6.526], [10.423, 5.112, 7.758], [2.107, 8.544, 11.356], [7.586, 2.794, 18.383], [10.096, 4.15, 19.62], [5.909, 7.672, 23.383], [10.03, 7.553, 19.835], [1.982, 7.603, 19.275], [7.156, 10.997, 19.432], [1.93, 10.849, 18.86], [9.439, 9.432, 18.119], [8.672, 2.42, 21.621], [1.952, 9.417, 23.01], [4.538, 0.668, 21.91], [2.212, 2.465, 17.544], [9.786, 4.17, 21.91], [5.862, 6.022, 19.338], [5.95, 5.915, 21.427], [10.05, 2.389, 17.625], [5.632, 8.603, 14.861], [5.097, 9.968, 17.587], [8.351, 7.666, 23.436], [3.099, 0.668, 23.434], [3.423, 5.918, 21.622], [4.812, 5.684, 17.688], [0.658, 7.67, 23.382], [5.105, 4.141, 19.808], [5.909, 4.168, 23.385], [0.701, 9.416, 21.424], [3.1, 4.168, 23.437], [1.951, 5.918, 23.009], [8.35, 0.667, 23.434], [7.204, 9.417, 23.011], [9.653, 7.482, 14.939], [1.952, 2.416, 23.01], [1.881, 7.21, 14.539], [0.7, 5.918, 21.423], [6.943, 8.218, 17.458], [0.77, 9.215, 19.192], [4.728, 7.719, 19.696], [3.422, 2.419, 21.621], [8.674, 9.417, 21.62], [8.671, 5.919, 21.62], [8.534, 7.52, 18.443], [7.275, 7.754, 19.908], [1.976, 5.656, 17.063], [1.164, 8.698, 17.063], [8.35, 4.169, 23.437], [5.95, 2.41, 21.428], [0.688, 7.068, 16.164], [0.699, 2.409, 21.426], [3.438, 4.202, 17.424], [7.624, 5.598, 18.494], [7.202, 2.416, 23.012], [5.993, 9.296, 19.316], [3.554, 0.836, 17.729], [1.027, 5.87, 19.286], [0.923, 2.477, 19.207], [8.864, 4.202, 17.691], [4.537, 4.169, 21.914], [5.922, 2.291, 19.371], [3.1, 7.667, 23.435], [5.95, 9.416, 21.427], [2.177, 4.227, 19.359], [9.788, 0.669, 21.908], [7.202, 5.918, 23.012], [3.422, 9.418, 21.62], [0.659, 4.17, 23.379], [4.538, 7.67, 21.911], [5.91, 0.669, 23.383], [0.658, 0.668, 23.382], [10.077, 0.832, 19.771], [8.638, 0.884, 18.2], [8.148, 4.337, 15.905], [9.788, 7.668, 21.908], [0.597, 0.588, 15.899], [1.136, 2.255, 14.115], [7.221, 6.604, 14.777], [4.837, 2.448, 17.66], [3.978, 4.02, 15.561], [10.005, 6.098, 17.645], [4.019, 9.894, 13.64], [6.278, 2.658, 15.307], [3.135, 10.7, 15.913], [2.558, 4.652, 13.733], [3.801, 7.839, 16.833], [6.54, 9.646, 16.221], [7.814, 0.618, 16.395], [4.626, 0.701, 19.763], [0.338, 7.48, 13.381], [8.458, 4.462, 11.901]]}, "run_times": ["melt and quench of 2 cells with the learned potential PET-MAD, 64 runs (160 atoms): 1,938 to 5,224 s each on 4 vCPUs (AMD EPYC, Intel Xeon).", "r²SCAN relaxation, 127 runs (160 atoms): 118 to 1,087 s each on 16 vCPUs (AMD EPYC, Intel Xeon).", "HSE06 single point, 4 runs (160 atoms): 480 to 941 s each on 16 vCPUs (AMD EPYC, Intel Xeon)."]}